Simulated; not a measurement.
{"formula": "Li3PoO3(OH)", "space_group": "P2_1/m", "property": "refractive index and optical absorption", "method": {"name": "r²SCAN+rVV10 by independent particles, moved to HSE06's gap, without excitons, local fields, phonons or spin–orbit coupling", "program": "dft", "known_error": "In our tests on 54 crystals with direct gaps over 1.2 eV, it missed the refractive index measured below the gap by 3% on average, while Abbe numbers were about a quarter too high, and absorption near the edge was often only half the measured."}, "notes": ["Local fields would lower the index and the absorption most for light polarised perpendicular to its layers. In our tests on four layered semiconductors, that index less the one within the layers was 0.2 to 0.6 too high, so a large birefringence may be half the real one, and a small one many times too small or of the wrong sign.", "The onsets share the error of HSE06's gap. We have no test against measurement on compounds of Po or At, and in our tests on 56 of Tl, Pb or Bi, HSE06 without spin–orbit coupling missed the measured gap by 0.5 eV on average, and was usually too wide.", "Coordinates of k are in the reciprocal axes of the conventional cell.", "The remaining notes are on the crystal's structure and ground state.", "Nearly all the compounds of Po from which the hull is built are copies of like elements' compounds, so a missing competing phase is likelier than usual.", "Without spin–orbit coupling, the gap in r²SCAN+rVV10 of a compound of Pb, Bi or Po can be far wider than the real one, as it is in PbTe and Bi₂Te₃.", "With spin–orbit coupling a gap in r²SCAN+rVV10 is usually too narrow, so it needn't be nearer the real one than the gap without."], "caution": "Some of these results are doubtful; see the notes after them.", "values": {"refractive_index_at_long_wavelengths": 1.87, "electronic_permittivity": 3.51, "refractive_index_at_589_nm": 1.92, "refractive_index_at_589_nm_by_polarisation": {"nearly perpendicular to the ab plane": 1.87, "along b": 1.93, "at 5° from a": 1.94}, "birefringence_at_long_wavelengths": 0.058, "birefringence_at_589_nm": 0.065, "abbe_number": 29, "onset_of_direct_absorption_at_1_per_μm_eV": 5.13, "onset_above_band_gap_eV": 0.36, "onset_of_direct_absorption_at_10_per_μm_eV": 5.18, "direct_absorption_at_589_nm_per_μm": 0, "efficiency_of_an_ideal_solar_cell_0.5_μm_thick_by_direct_absorption_percent": 0.0}, "structure": {"cell": {"a": 5.493, "b": 6.33, "c": 6.181, "beta": 111.65}, "sites": [["Li", "2e", 0.1973, 0.25, 0.1404], ["Li", "4f", 0.2598, 0.5132, 0.8507], ["Po", "2e", 0.6823, 0.25, 0.6308], ["O", "2e", 0.0672, 0.25, 0.8065], ["O", "2e", 0.9569, 0.25, 0.2986], ["O", "4f", 0.409, 0.512, 0.1991], ["H", "2e", 0.0593, 0.25, 0.4635]], "relaxed_in": "r²SCAN+rVV10", "starting_structure": "a guess, made by putting other elements into another crystal's structure, with its cell estimated from like compounds, by learned potentials and a fit to DFT's volumes"}, "ground_state": {"method": "r²SCAN+rVV10", "program": "dft", "energy_above_hull_meV_per_atom": 0, "magnetic_order": "none"}, "notes_on_the_results": {"notes": ["Every transition is moved up by 0.85 eV, which makes the least direct gap 5.13 eV, as in HSE06. The band gap in HSE06 is 4.77 eV, and without phonons nothing is absorbed between the two.", "The transition across r²SCAN+rVV10's least direct gap, at the zone-boundary point k = (0, 0, 0.5), is allowed: its Kane energy 2|p|²/m is 1.38 eV, as a mean over polarisations.", "The polarisations' onsets lie close together: their spread, from where one reaches 1 per μm to where all do, is 0.05 eV.", "Up to 12 eV, the mean ε₂, smoothed by 0.1 eV, has a peak of 5.4 at 6.7 eV.", "Spin–orbit coupling, which is left out, narrows the least direct gap by 0.48 eV, and may move the onsets by as much."]}, "run_times": {"this_property": ["HSE06 single point with band energies (18 atoms, 24 k-points, bands at 8 k-points): 22 s on 16 vCPUs (AMD EPYC).", "r²SCAN+rVV10 single point with independent-particle optics, 2 runs (18 atoms, 90 k-points): 27 s (1 k-point for the optics, 29 empty bands) and 5.6 min (47 empty bands, k·p interpolation between the k-points) on 4 vCPUs (AMD EPYC).", "Together these used 30 vCPU-minutes."]}}